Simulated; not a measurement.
{"formula": "CrNi6Au", "space_group": "P4/mmm", "property": "plasma frequency and Fermi velocity", "method": {"name": "r²SCAN", "program": "The DFT code and BoltzTraP2 26.3.1", "known_error": "In our tests on 28 metals, its plasma frequencies missed the measured ones by 13% in the median and were mostly too high, most of all in the magnets Fe and FeSn, at 1.7 and 2.6 times the measured."}, "notes": ["BoltzTraP2 interpolated the bands from 1764 irreducible k-points. The sums over the Fermi surface are at 300 K, without spin–orbit coupling. The plasma frequency is Drude's, unscreened. All electrons are taken to have one mean free path λ, which isn't calculated. Correlations that make electrons heavier are left out.", "These are the figures of the magnetic order that is given, and can change much with that order.", "The remaining notes are on the crystal's structure and ground state.", "r²SCAN puts the magnetic metals Cr, Fe and Co too low in energy beside many of their compounds, so one that has been made can seem unstable, most of all where that element is among its competing phases.", "r²SCAN can give a metal moments that are too large, or that the real one lacks, and can choose the wrong order."], "structure": {"cell": {"a": 3.59, "c": 7.225}, "sites": [["Cr", "1a", 0, 0, 0], ["Ni", "1c", 0.5, 0.5, 0], ["Ni", "1d", 0.5, 0.5, 0.5], ["Ni", "4i", 0, 0.5, 0.2373], ["Au", "1b", 0, 0, 0.5]], "relaxed_in": "r²SCAN", "starting_structure": "a guess, made by putting other elements into a known structure and scaling its cell"}, "values": {"plasma_frequency_eV": 3.62, "rms_fermi_velocity_1e5_m_per_s": 2.59, "resistivity_times_mean_free_path_1e-16_ohm_m2": 11.0, "lowest_plasma_frequency_eV": 2.92, "highest_plasma_frequency_eV": 3.93, "resistivity_times_mean_free_path_along_best_axis_1e-16_ohm_m2": 9.53, "resistivity_times_mean_free_path_along_worst_axis_1e-16_ohm_m2": 15.7, "spin_polarisation_of_current_percent": 0}, "ground_state": {"method": "r²SCAN", "program": "dft", "energy_above_hull_meV_per_atom": 108, "magnetic_order": "ferrimagnetic"}, "notes_on_the_results": {"notes": ["The plasma frequency is 3.93 eV in the ab plane and 2.92 along c, with a root mean square of 3.62.", "The resistivity times λ is 9.53 × 10⁻¹⁶ Ω m² in the ab plane and 15.7 along c, with a harmonic mean of 11.0.", "The mean plasma frequency is 2.56 eV for the majority spin and 2.57 eV for the minority spin, which add in squares. In these sums the two spins have 0.29 and 0.59 states per eV and atom, with root-mean-square velocities of 3.18 and 2.24 × 10⁵ m/s. With one relaxation time, the current's spin polarisation is 0%."]}, "run_times": {"this_property": ["r²SCAN single point with band energies, 20 runs (16 atoms, 490 k-points, spin-polarised): from 31 s (bands at 50 k-points) to 77 s (bands at 120 k-points) on 16 vCPUs, summing to 17 min.", "BoltzTraP2, band interpolation and Boltzmann transport, 5 runs (16 atoms): from 7 s (33 bands, 50 irreducible k-points) to 35 s (33 bands, 1,764 irreducible k-points) on 4 vCPUs (AMD EPYC), summing to 70 s.", "Together these used 4.6 vCPU-hours."]}}